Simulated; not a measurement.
{"formula": "MgAlTiS4", "space_group": "Imma", "property": "a calculation that gave no result", "of": {"calculation": "magnetocrystalline anisotropy", "settings": {"functional": "r2SCAN", "self-consistent": true}}, "method": {"name": "magnetocrystalline anisotropy, for the crystal as relaxed in r²SCAN", "program": "dft"}, "notes": ["The remaining notes are on the crystal's structure and ground state.", "r²SCAN can choose the wrong magnetic order, or give one to a crystal that really has none."], "caution": "The crystal's structure or ground state is in some doubt; see the notes after the results.", "structure": {"cell": {"a": 7.211, "b": 7.231, "c": 10.476}, "sites": [["Mg", "4e", 0, 0.25, 0.6233], ["Al", "4a", 0, 0, 0], ["Ti", "4c", 0.25, 0.25, 0.25], ["S", "8h", 0, 0.0132, 0.2331], ["S", "8i", 0.226, 0.25, 0.0108]], "relaxed_in": "r²SCAN", "starting_structure": "a calculated one from the Materials Project"}, "ground_state": {"method": "r²SCAN", "program": "dft", "energy_above_hull_meV_per_atom": 63, "magnetic_order": "antiferromagnetic"}, "notes_on_the_results": {"notes": ["The anisotropy is not settled, since with spin–orbit coupling it is left with under 0.1 eV of gap. The finest k-mesh has 125 points, with a smearing of 0.1 eV.", "The remaining notes are on the crystal's structure and ground state.", "Calculated moments can open a gap as narrow as this crystal's in one that is really a metal, as r²SCAN's do in TaSe₂, though a real gap may also be wider."]}, "run_times": {"this_calculation": ["r²SCAN single point with force-theorem magnetic anisotropy, stopped by an error (14 atoms, 5×5×5 k-mesh, spin-polarised): 47 s on 16 vCPUs (AMD EPYC).", "r²SCAN single point (14 atoms, 5×5×5 k-mesh, spin-polarised): 29 s on 16 vCPUs (Intel Xeon).", "pymatgen, Ewald sums of magnetic dipoles: 1 s on 4 vCPUs (AMD EPYC).", "r²SCAN+SOC single point (14 atoms, 5×5×5 k-mesh): 77 s on 16 vCPUs (AMD EPYC).", "Together these used 41 vCPU-minutes."]}}